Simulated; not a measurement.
{"formula": "PtGeSe", "space_group": "Pca2_1", "property": "point defect", "of": {"defect": "Se vacancy"}, "method": {"name": "DD-RSH-CAM supercell at one k-point, with the atoms held where r²SCAN left them after a search in PBEsol, and corrected for its size", "program": "VASP 6.6.1, with our DFT code for the band gap and the permittivities, our DFT code for the step to the valence-band top, and pydefect 0.10.1 for the correction", "known_error": "Seven anion vacancies' levels were 0.2 eV from measured ones on average. Any check of this hybrid's levels against measurement, here or in the notes, used r²SCAN's step from the supercell's highest filled level to the valence-band top. None was repeated with the hybrid's own step, which is used here. That step is calculated in our DFT code, and is taken to be the same in VASP."}, "notes": ["Charges from +2 to −2 were calculated, in a supercell of 48 atoms whose images lie 10.5 Å apart. There, at one mean-value k-point, away from Γ, VASP relaxed 14 defect structures with PBEsol, and then, with r²SCAN, the best at each charge that the defect held. A relaxation stops, often at its first step in the second functional, once it is predicted to gain under 4 meV more in the first or 8 meV in the second, and that gain is counted. One that runs out of steps may have up to 50 meV left. The size correction (after Kumagai and Oba) uses a static permittivity of 23 to 26 by axis."], "caution": "Some of these results are doubtful; see the notes after them.", "values": {"host_band_gap_eV": 0.65, "stable_charges": [2, 1, 0], "transition_levels": [{"charges": "+2/+1", "above_valence_band_eV": null, "below_conduction_band_eV": null}, {"charges": "+1/0", "above_valence_band_eV": null, "below_conduction_band_eV": null}]}, "structure": {"cell": {"a": 6.054, "b": 6.111, "c": 6.025}, "sites": [["Pt", "4a", -0.0095, 0.2605, 0], ["Ge", "4a", 0.1177, 0.6253, 0.1212], ["Se", "4a", 0.1166, 0.1368, 0.3886]], "relaxed_in": "r²SCAN", "starting_structure": "a measured one from the Crystallography Open Database"}, "ground_state": {"method": "r²SCAN", "program": "our DFT code", "energy_above_hull_meV_per_atom": 0, "magnetic_order": "none"}, "notes_on_the_results": {"notes": ["VASP then ran DD-RSH-CAM on three of the defect's structures and on the perfect cell, with the atoms held. Those are the states that were stable in r²SCAN or might become so, and the hybrid hasn't tested any other charge. The valence-band top is the perfect cell's highest level, moved by DD-RSH-CAM's own step from its k-point to the true top, and the gap of 0.6 eV is DD-RSH-CAM's by our DFT code. These values leave out spin–orbit coupling, which hardly changes the ground state's gap. The step from the perfect cell's highest filled level to the valence-band top is 0.41 eV, by two DD-RSH-CAM runs in our DFT code on r²SCAN's structures: the perfect supercell at its one k-point, and the crystal's own cell on a k-mesh. Having only one k-point shifts that level, usually downwards through the exact exchange, and counting the step from it cancels that error. DD-RSH-CAM's share of exact exchange falls from 100% at short range to 5% at long range, which is the inverse of the crystal's electronic permittivity, and is half way between at 0.4 Å. Where a band edge is made of d levels whose shell isn't full, DD-RSH-CAM's gap can be far too wide: by 1 to 3 eV in the monoxides from MnO to NiO (Liu et al., 2020, J. Phys.: Condens. Matter 32, 015502). In our tests it is 0.7 eV too wide in TiO₂, whose shell is empty, and in LiCoO₂, whose cobalt has no moment, it is 6.5 eV where HSE06 gives 4.2.", "A carrier is widely spread in the hybrid. In so small a cell its exchange with itself and the size correction then make its level too deep, so that isn't settled.", "As the Fermi level rises through the gap, the defect's charge goes from +2 to +1, then 0. (+2/+1) isn't settled, and came out 0.45 eV above the valence-band top and 0.20 eV below the conduction-band bottom. (+1/0) isn't settled, and came out 0.46 eV above the valence-band top and 0.19 eV below the conduction-band bottom. No negative state was found to be stable in the gap.", "At a charge of 0, its nearest Ge (at first 2.47 Å away) moves about 0.2 Å inwards, and its 3 nearest Pt (at first 2.58 to 2.60 Å away) move about 0.05 Å outwards. At a charge of +1, with one unpaired electron, its nearest Ge (at first 2.47 Å away) moves about 0.15 Å outwards, and its 3 nearest Pt (at first 2.58 to 2.60 Å away) move about 0.1 Å outwards. At a charge of +2, its nearest Ge (at first 2.47 Å away) moves about 0.25 Å outwards, and its 3 nearest Pt (at first 2.58 to 2.60 Å away) move about 0.1 Å outwards.", "At a charge of +1 a carrier has a wide orbital, which in so small a cell gains up to 0.11 eV too much by exchange with itself, so it may be bound that much less.", "The remaining notes are on the crystal's structure and ground state.", "At its size, the gap in r²SCAN is typically 20 to 40% too narrow, by our tests, and can be under half the real one."]}, "run_times": {"this_property": ["Our DFT code, r²SCAN DFPT permittivity and Born charges with their ground state (12 atoms, 96 k-points, 8×8×8 k-mesh for the density and further k-points of its own for the field's response): 2.2 min on 16 vCPUs (AMD EPYC).", "Our DFT code, RPA@r²SCAN dielectric matrix at one q-point with its ground state (12 atoms, 2 k-points, 930 empty bands, 150 eV screening cutoff): 17 s on 16 vCPUs (AMD EPYC).", "Our DFT code, DD-RSH-CAM single point, 2 runs (12 atoms, 5×5×5 k-mesh): 4.4 to 5.4 min each on 16 vCPUs (AMD EPYC).", "Our DFT code, DD-RSH-CAM's screened stand-in single point with band energies (12 atoms, 5×5×5 k-mesh, bands at 6 k-points): 6.4 min on 16 vCPUs (AMD EPYC).", "Our DFT code, HSE06 single point with band energies (12 atoms, 5×5×5 k-mesh, bands at 6 k-points): 4.4 min on 16 vCPUs (AMD EPYC).", "Our DFT code, HSE06 single point (12 atoms, 5×5×5 k-mesh): 2.8 min on 16 vCPUs (AMD EPYC).", "Our DFT code, r²SCAN single point with band energies (12 atoms, 5×5×5 k-mesh, bands at 4 k-points): 18 s on 4 vCPUs (AMD EPYC).", "Our DFT code, r²SCAN DFPT Γ-point phonons, permittivity and Born charges with their ground state (12 atoms, 96 k-points, 8×8×8 k-mesh for the density and further k-points of its own for the field's response): 3.2 min on 16 vCPUs (AMD EPYC).", "pydefect, finite-size charge corrections, 15 runs: 2 to 3 s each on 4 vCPUs (AMD EPYC), summing to 36 s.", "Our DFT code, DD-RSH-CAM single point of the perfect supercell for the step to the valence-band top (48 atoms, 1 k-point): 16 s on 16 vCPUs (Intel Xeon).", "Our DFT code, DD-RSH-CAM single point with band edges for the step to the valence-band top (12 atoms, 64 k-points): 27 s on 16 vCPUs (Intel Xeon).", "Its runs, timed or not, include those on the perfect crystal, and the semilocal search for the defect's structures."]}}